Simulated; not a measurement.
{"formula": "C3H6P2O3", "space_group": "Pmn2_1", "property": "Bader charges", "method": {"name": "r²SCAN+rVV10, with Bader's analysis of the density", "program": "our DFT code", "known_error": "In our tests on over 100 crystals, our DFT code's and VASP's mean charges of an element differed by 0.01 e in the median, and by about 0.3 e at most, in perchlorates, where our DFT code's match a calculation with all the electrons."}, "notes": ["Sites are numbered by element in the order of the structure's list, and are given only where an element's atoms differ by 0.05 e or more.", "A Bader charge is not an oxidation state: in a salt it's usually smaller, and in an alloy it also counts how the atoms share the space.", "Our own script averages the atoms' charges, and gives any maximum of the density on a bond between two like atoms of a non-metal or metalloid to those atoms.", "The remaining notes are on the crystal's structure and ground state.", "In a crystal of molecules, the gap in r²SCAN+rVV10 was typically 35 to 45% narrower than by G₀W₀ in our tests."], "values": {"mean_charges_e": {"C": -0.13, "H": 0.08, "P": 1.97, "O": -1.34}, "charges_of_unlike_sites_e": {"P1": 2.36, "P2": 1.59}, "mean_basin_volumes_Å3": {"C": 9.5, "H": 6.3, "P": 17.6, "O": 14.9}}, "structure": {"cell": {"a": 8.258, "b": 5.699, "c": 6.276}, "sites": [["C", "2a", 0, 0.011, 0], ["C", "4b", 0.1682, 0.3865, 0.1708], ["H", "4b", 0.1074, 0.9419, 0.9203], ["H", "4b", 0.1752, 0.5739, 0.2042], ["H", "4b", 0.2176, 0.668, 0.5976], ["P", "2a", 0, 0.0935, 0.423], ["P", "2a", 0, 0.3346, 0.9816], ["O", "2a", 0, 0.9195, 0.217], ["O", "4b", 0.1533, 0.2636, 0.3727]], "relaxed_in": "r²SCAN+rVV10", "starting_structure": "a measured one from the Crystallography Open Database"}, "ground_state": {"method": "r²SCAN+rVV10", "program": "our DFT code", "energy_above_hull_meV_per_atom": 326, "magnetic_order": "none"}, "notes_on_the_results": {"notes": ["The remaining notes are on the crystal's structure and ground state.", "Its volume ends 5% smaller than in the measured structure from which it began. The calculation leaves out thermal and zero-point expansion."]}, "run_times": {"this_property": ["Our DFT code, r²SCAN+rVV10 single point with Bader charges (28 atoms, 144 k-points): 17 s on 16 vCPUs (Intel Xeon)."]}}